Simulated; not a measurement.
{"series": "O on Si in SiGe", "what_changes": "the dopant's concentration, and with it the shape of its ordered array", "about": "These values are gathered from the members' own records, and the series may have further members that aren't given here. A pair of members is compared in the methods that have both. The methods disagree on it if two put it in opposite orders, each by more than any stated margin, and it's otherwise too close to tell if one is within that margin. Signs are counted likewise. A percentage is null where the mean size is within the margin. Agreement between methods doesn't show that they're right.", "quantities": [{"quantity": "free electrons for each dopant, with holes negative", "methods_and_checks": ["Plane-wave PAW calculations in VASP 6.6.1 (our patched build) of ordered supercells with the undoped lattice, on r²SCAN's structures (with rVV10 in a layered host), with no spin–orbit coupling. Our own script unfolds their bands onto the host's."], "members": [{"member": "1.56% of the Si sites (3.7×10²⁰ cm⁻³)", "note": "It lowers its site's symmetry to the point group 3m. Another site or form lies close, and the other methods might prefer it. In r²SCAN, TASK and LAK other states lie between the host's edges, so the cell's own gap is narrower.", "r²SCAN": 0.0, "TASK": 0.0, "LAK": 0.0}, {"member": "3.12% of the Si sites (7.3×10²⁰ cm⁻³)", "note": "It lowers its site's symmetry to the point group 3m. Another site or form lies close, and the other methods might prefer it. In HSE06, r²SCAN, TASK and LAK other states lie between the host's edges, so the cell's own gap is narrower.", "HSE06": 0.0, "r²SCAN": 0.0, "TASK": 0.0, "LAK": 0.0}, {"member": "6.25% of the Si sites (1.5×10²¹ cm⁻³)", "note": "It lowers its site's symmetry to the point group mm2. Here the host is distorted throughout the cell, which changes its bands too. Another site or form lies close, and the other methods might prefer it. In r²SCAN its carriers are neither clearly free nor clearly bound. In r²SCAN, TASK and LAK a band edge isn't well defined. In HSE06 other states lie between the host's edges, so the cell's own gap is narrower.", "HSE06": 0.0, "TASK": 0.0, "LAK": 0.0}], "agreement": {"margin": 0.15, "all methods": {"on_each_member's_sign": {"agree": 0, "disagree": 0, "too_close_to_tell": 3}, "on_each_pair's_order": {"agree": 0, "disagree": 0, "too_close_to_tell": 3}}, "LAK against TASK": {"on_each_member's_sign": {"agree": 0, "disagree": 0, "too_close_to_tell": 3}, "on_each_pair's_order": {"agree": 0, "disagree": 0, "too_close_to_tell": 3}, "mean_difference": 0.0, "mean_absolute_difference_as_percent_of_the_mean_size": null, "mean_absolute_difference_in_changes_between_members_as_percent_of_their_mean_size": null}, "r²SCAN against TASK": {"on_each_member's_sign": {"agree": 0, "disagree": 0, "too_close_to_tell": 2}, "on_each_pair's_order": {"agree": 0, "disagree": 0, "too_close_to_tell": 1}, "mean_difference": 0.0, "mean_absolute_difference_as_percent_of_the_mean_size": null, "mean_absolute_difference_in_changes_between_members_as_percent_of_their_mean_size": null}, "HSE06 against TASK": {"on_each_member's_sign": {"agree": 0, "disagree": 0, "too_close_to_tell": 2}, "on_each_pair's_order": {"agree": 0, "disagree": 0, "too_close_to_tell": 1}, "mean_difference": 0.0, "mean_absolute_difference_as_percent_of_the_mean_size": null, "mean_absolute_difference_in_changes_between_members_as_percent_of_their_mean_size": null}}}, {"quantity": "the gap between the cell's own filled and empty bands, at the undoped lattice, in eV", "methods_and_checks": ["Plane-wave PAW calculations in VASP 6.6.1 (our patched build) of ordered supercells with the undoped lattice, on r²SCAN's structures (with rVV10 in a layered host), with no spin–orbit coupling. Our own script unfolds their bands onto the host's. It's over the k-points that were run, and counts the dopant's own bands. It's negative where they overlap, and isn't given where the carriers are clearly free or a band is partly filled."], "members": [{"member": "1.56% of the Si sites (3.7×10²⁰ cm⁻³)", "note": "It lowers its site's symmetry to the point group 3m. Another site or form lies close, and the other methods might prefer it. In r²SCAN, TASK and LAK other states lie between the host's edges, so the cell's own gap is narrower.", "r²SCAN": 0.36, "TASK": 0.495, "LAK": 0.477}, {"member": "3.12% of the Si sites (7.3×10²⁰ cm⁻³)", "note": "It lowers its site's symmetry to the point group 3m. Another site or form lies close, and the other methods might prefer it. In HSE06, r²SCAN, TASK and LAK other states lie between the host's edges, so the cell's own gap is narrower.", "HSE06": 0.487, "r²SCAN": 0.208, "TASK": 0.328, "LAK": 0.311}, {"member": "6.25% of the Si sites (1.5×10²¹ cm⁻³)", "note": "It lowers its site's symmetry to the point group mm2. Here the host is distorted throughout the cell, which changes its bands too. Another site or form lies close, and the other methods might prefer it. In r²SCAN its carriers are neither clearly free nor clearly bound. In r²SCAN, TASK and LAK a band edge isn't well defined. In HSE06 other states lie between the host's edges, so the cell's own gap is narrower.", "HSE06": 0.538, "r²SCAN": 0.168, "TASK": 0.241, "LAK": 0.369}], "agreement": {"margin": 0.01, "all methods": {"on_each_member's_sign": {"agree": 3, "disagree": 0}, "on_each_pair's_order": {"agree": 2, "disagree": 1}}, "TASK against r²SCAN": {"on_each_member's_sign": {"agree": 3, "disagree": 0}, "on_each_pair's_order": {"agree": 3, "disagree": 0}, "mean_difference": 0.109, "mean_absolute_difference_as_percent_of_the_mean_size": 44.6, "mean_absolute_difference_in_changes_between_members_as_percent_of_their_mean_size": 32.3}, "LAK against r²SCAN": {"on_each_member's_sign": {"agree": 3, "disagree": 0}, "on_each_pair's_order": {"agree": 2, "disagree": 1}, "mean_difference": 0.14, "mean_absolute_difference_as_percent_of_the_mean_size": 57.2, "mean_absolute_difference_in_changes_between_members_as_percent_of_their_mean_size": 51.0}, "HSE06 against r²SCAN": {"on_each_member's_sign": {"agree": 2, "disagree": 0}, "on_each_pair's_order": {"agree": 0, "disagree": 1}, "mean_difference": 0.325, "mean_absolute_difference_as_percent_of_the_mean_size": 172.6, "mean_absolute_difference_in_changes_between_members_as_percent_of_their_mean_size": 227.5}}}, {"quantity": "the change in the gap between the host's band edges, at the undoped lattice, in eV", "methods_and_checks": ["Plane-wave PAW calculations in VASP 6.6.1 (our patched build) of ordered supercells with the undoped lattice, on r²SCAN's structures (with rVV10 in a layered host), with no spin–orbit coupling. Our own script unfolds their bands onto the host's. None of these functionals has the carriers' dynamical screening, which narrows a real doped crystal's gap, and only the hybrid has part of their exchange. The gap's narrowing by carriers missed our check: for Si in β-Ga₂O₃ and Zn in GaAs, HSE06 gave only about 12% of that inferred from measurements, and the meta-GGAs about 5%. For 11 isovalent dopants in tetrahedral hosts and In₂O₃, HSE06's change of gap, with the lattice free, always had the measured sign, and a median error of 0.02 eV, or 18% (15 to 34% in the meta-GGAs). It missed our check on the differences between one host's dopants. The array's shape matters. For 147 dopants in two shapes of cell, scaled to one concentration, r²SCAN's change of gap differed by a median of 0.012 eV (28% of it), and for one in ten by over 0.04 eV, or more than its own size. The edges are the host's own, at Γ and at 0.83 of the way from Γ to X, and each is the mean of any states that the dopant splits, at one k-point of the cell. Its own states, a split-off one or another valley may lie further into the gap."], "members": [{"member": "1.56% of the Si sites (3.7×10²⁰ cm⁻³)", "note": "It lowers its site's symmetry to the point group 3m. Another site or form lies close, and the other methods might prefer it. In r²SCAN, TASK and LAK other states lie between the host's edges, so the cell's own gap is narrower.", "r²SCAN": 0.111, "TASK": 0.107, "LAK": 0.096}, {"member": "3.12% of the Si sites (7.3×10²⁰ cm⁻³)", "note": "It lowers its site's symmetry to the point group 3m. Another site or form lies close, and the other methods might prefer it. In HSE06, r²SCAN, TASK and LAK other states lie between the host's edges, so the cell's own gap is narrower.", "HSE06": 0.211, "r²SCAN": 0.224, "TASK": 0.217, "LAK": 0.195}, {"member": "6.25% of the Si sites (1.5×10²¹ cm⁻³)", "note": "It lowers its site's symmetry to the point group mm2. Here the host is distorted throughout the cell, which changes its bands too. Another site or form lies close, and the other methods might prefer it. In r²SCAN its carriers are neither clearly free nor clearly bound. In r²SCAN, TASK and LAK a band edge isn't well defined. In HSE06 other states lie between the host's edges, so the cell's own gap is narrower.", "HSE06": 0.502}], "agreement": {"margin": 0.01, "all methods": {"on_each_member's_sign": {"agree": 2, "disagree": 0}, "on_each_pair's_order": {"agree": 1, "disagree": 0}}, "TASK against r²SCAN": {"on_each_member's_sign": {"agree": 2, "disagree": 0}, "on_each_pair's_order": {"agree": 1, "disagree": 0}, "mean_difference": -0.0055, "mean_absolute_difference_as_percent_of_the_mean_size": 3.3, "mean_absolute_difference_in_changes_between_members_as_percent_of_their_mean_size": 2.7}, "LAK against r²SCAN": {"on_each_member's_sign": {"agree": 2, "disagree": 0}, "on_each_pair's_order": {"agree": 1, "disagree": 0}, "mean_difference": -0.022, "mean_absolute_difference_as_percent_of_the_mean_size": 13.1, "mean_absolute_difference_in_changes_between_members_as_percent_of_their_mean_size": 12.4}}}, {"quantity": "the change in the gap once the lattice is free, in eV", "methods_and_checks": ["Plane-wave PAW calculations in VASP 6.6.1 (our patched build) of ordered supercells with the undoped lattice, on r²SCAN's structures (with rVV10 in a layered host), with no spin–orbit coupling. Our own script unfolds their bands onto the host's. None of these functionals has the carriers' dynamical screening, which narrows a real doped crystal's gap, and only the hybrid has part of their exchange. The gap's narrowing by carriers missed our check: for Si in β-Ga₂O₃ and Zn in GaAs, HSE06 gave only about 12% of that inferred from measurements, and the meta-GGAs about 5%. For 11 isovalent dopants in tetrahedral hosts and In₂O₃, HSE06's change of gap, with the lattice free, always had the measured sign, and a median error of 0.02 eV, or 18% (15 to 34% in the meta-GGAs). It missed our check on the differences between one host's dopants. The array's shape matters. For 147 dopants in two shapes of cell, scaled to one concentration, r²SCAN's change of gap differed by a median of 0.012 eV (28% of it), and for one in ten by over 0.04 eV, or more than its own size. The edges are the host's own, at Γ and at 0.83 of the way from Γ to X, and each is the mean of any states that the dopant splits, at one k-point of the cell. Its own states, a split-off one or another valley may lie further into the gap. To that is added the undoped host's change of gap, in r²SCAN, under the strain that would free the doped cell."], "members": [{"member": "1.56% of the Si sites (3.7×10²⁰ cm⁻³)", "note": "It lowers its site's symmetry to the point group 3m. Another site or form lies close, and the other methods might prefer it. In r²SCAN, TASK and LAK other states lie between the host's edges, so the cell's own gap is narrower.", "r²SCAN": 0.103, "TASK": 0.099, "LAK": 0.088}, {"member": "3.12% of the Si sites (7.3×10²⁰ cm⁻³)", "note": "It lowers its site's symmetry to the point group 3m. Another site or form lies close, and the other methods might prefer it. In HSE06, r²SCAN, TASK and LAK other states lie between the host's edges, so the cell's own gap is narrower.", "HSE06": 0.196, "r²SCAN": 0.209, "TASK": 0.202, "LAK": 0.18}, {"member": "6.25% of the Si sites (1.5×10²¹ cm⁻³)", "note": "It lowers its site's symmetry to the point group mm2. Here the host is distorted throughout the cell, which changes its bands too. Another site or form lies close, and the other methods might prefer it. In r²SCAN its carriers are neither clearly free nor clearly bound. In r²SCAN, TASK and LAK a band edge isn't well defined. In HSE06 other states lie between the host's edges, so the cell's own gap is narrower.", "HSE06": 0.478}], "agreement": {"margin": 0.01, "all methods": {"on_each_member's_sign": {"agree": 2, "disagree": 0}, "on_each_pair's_order": {"agree": 1, "disagree": 0}}, "TASK against r²SCAN": {"on_each_member's_sign": {"agree": 2, "disagree": 0}, "on_each_pair's_order": {"agree": 1, "disagree": 0}, "mean_difference": -0.0055, "mean_absolute_difference_as_percent_of_the_mean_size": 3.5, "mean_absolute_difference_in_changes_between_members_as_percent_of_their_mean_size": 2.8}, "LAK against r²SCAN": {"on_each_member's_sign": {"agree": 2, "disagree": 0}, "on_each_pair's_order": {"agree": 1, "disagree": 0}, "mean_difference": -0.022, "mean_absolute_difference_as_percent_of_the_mean_size": 14.1, "mean_absolute_difference_in_changes_between_members_as_percent_of_their_mean_size": 13.2}}}, {"quantity": "the lattice's mean linear strain over the dopants' density, in Å³", "methods_and_checks": ["r²SCAN in VASP 6.6.1 (our patched build): the stress of an ordered supercell, relaxed at the undoped lattice, over the host's stiffness. Against measured lattices, for 17 dopants in Si, Ge, diamond, GaAs, GaSb and two oxides, the median error in the strain over the dopants' density was 0.25 Å³, or 9%, with every sign right, which passed our check. In those oxides, Nb's in SrTiO₃ was 1% too large, and Sn's in In₂O₃ 37% too small. It has no layered host."], "members": [{"member": "1.56% of the Si sites (3.7×10²⁰ cm⁻³)", "note": "It lowers its site's symmetry to the point group 3m. Another site or form lies close, and the other methods might prefer it. In r²SCAN, TASK and LAK other states lie between the host's edges, so the cell's own gap is narrower.", "r²SCAN": -4.46}, {"member": "3.12% of the Si sites (7.3×10²⁰ cm⁻³)", "note": "It lowers its site's symmetry to the point group 3m. Another site or form lies close, and the other methods might prefer it. In HSE06, r²SCAN, TASK and LAK other states lie between the host's edges, so the cell's own gap is narrower.", "r²SCAN": -4.45}, {"member": "6.25% of the Si sites (1.5×10²¹ cm⁻³)", "note": "It lowers its site's symmetry to the point group mm2. Here the host is distorted throughout the cell, which changes its bands too. Another site or form lies close, and the other methods might prefer it. In r²SCAN its carriers are neither clearly free nor clearly bound. In r²SCAN, TASK and LAK a band edge isn't well defined. In HSE06 other states lie between the host's edges, so the cell's own gap is narrower.", "r²SCAN": -3.62}]}]}